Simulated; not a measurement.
{"formula": "C11H11N5O4", "space_group": "P-1", "property": "spin–orbit splittings at the band edges", "method": {"name": "r²SCAN with spin–orbit coupling", "program": "dft", "known_error": "In our tests on 11 semiconductors with no atom heavier than tellurium, r²SCAN's split-off energies were typically 5% under the measured ones (in Carrier and Wei, arXiv:cond-mat/0403409), while its gaps are usually too narrow, and its spin splittings have had only one test against measurement (Sakano et al., arXiv:1205.3005)."}, "notes": ["The bands, and so the gap, were made self-consistent with spin–orbit coupling, with no atom moved.", "The crystal has an inversion, which with time reversal keeps every level twofold, so no band's spins are split.", "Coordinates of k are in the reciprocal axes of the conventional cell.", "The remaining notes are on the crystal's structure and ground state.", "In a crystal of molecules, the gap in r²SCAN+rVV10 was typically 35 to 45% narrower than by G₀W₀ in our tests."], "values": {"r²SCAN_gap_without_the_coupling_eV": 2.71, "r²SCAN_gap_with_the_coupling_eV": 2.71, "valence_top_at": "zone-boundary point k = (0.5, 0.5, 0.5)", "conduction_bottom_at": "near k = (0.5, 0.17, 0.58)", "valence_spin_splitting_meV": 0, "valence_spin_splitting_coefficient_α_eV_Å": 0, "conduction_spin_splitting_meV": 0, "conduction_spin_splitting_coefficient_α_eV_Å": 0}, "structure": {"cell": {"a": 4.155, "b": 10.472, "c": 13.543, "alpha": 77.57, "beta": 84.19, "gamma": 83.8}, "sites": [["C", "2i", 0.025, 0.125, 0.3222], ["C", "2i", 0.0237, 0.6795, 0.5652], ["C", "2i", 0.1474, 0.1999, 0.4693], ["C", "2i", 0.1487, 0.6412, 0.2179], ["C", "2i", 0.1228, 0.2926, 0.9268], ["C", "2i", 0.1735, 0.103, 0.4122], ["C", "2i", 0.1442, 0.7536, 0.713], ["C", "2i", 0.1736, 0.869, 0.1266], ["C", "2i", 0.1672, 0.6556, 0.6563], ["C", "2i", 0.2603, 0.7641, 0.2104], ["C", "2i", 0.3028, 0.7309, 0.808], ["H", "2i", 0.0503, 0.0494, 0.2778], ["H", "2i", 0.0484, 0.6048, 0.52], ["H", "2i", 0.0961, 0.0995, 0.9978], ["H", "2i", 0.2134, 0.564, 0.282], ["H", "2i", 0.2591, 0.1826, 0.5405], ["H", "2i", 0.2426, 0.5339, 0.848], ["H", "2i", 0.3089, 0.0093, 0.4377], ["H", "2i", 0.3046, 0.5622, 0.6816], ["H", "2i", 0.3934, 0.922, 0.7976], ["H", "2i", 0.4819, 0.5966, 0.9234], ["H", "2i", 0.5114, 0.811, 0.9051], ["O", "2i", 0.2508, 0.9829, 0.1068], ["O", "2i", 0.299, 0.313, 0.9892], ["O", "2i", 0.4419, 0.1117, 0.7182], ["O", "2i", 0.4669, 0.3171, 0.6481], ["N", "2i", 0.0197, 0.1699, 0.9368], ["N", "2i", 0.0325, 0.389, 0.8465], ["N", "2i", 0.3621, 0.61, 0.8598], ["N", "2i", 0.3893, 0.8307, 0.8413], ["N", "2i", 0.4587, 0.7796, 0.2851]], "relaxed_in": "r²SCAN+rVV10", "starting_structure": "a measured one from the Crystallography Open Database"}, "ground_state": {"method": "r²SCAN+rVV10", "program": "dft", "energy_above_hull_meV_per_atom": 255, "magnetic_order": "none"}, "notes_on_the_results": {"notes": ["Without the coupling, neither edge is a threefold level that lies clear of the other bands, so no split-off energy is given.", "The remaining notes are on the crystal's structure and ground state.", "Its volume ends 7% smaller than in the measured structure from which it began. The calculation leaves out thermal and zero-point expansion."]}, "run_times": {"this_property": ["r²SCAN single point, 2 runs (62 atoms): 14 s (20 k-points) and 34 s (80 k-points) on 16 vCPUs (Intel Xeon).", "r²SCAN single point with band energies, 2 runs (62 atoms, 20 k-points): 23 s (bands at 48 k-points) and 44 s (bands at 99 k-points) on 16 vCPUs (Intel Xeon).", "r²SCAN+SOC single point with band energies (62 atoms, 20 k-points, with a search for the band edges over many further k-points): 41 s on 16 vCPUs (Intel Xeon).", "Together these used 42 vCPU-minutes."]}}